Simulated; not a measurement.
{"formula": "Cs2RbTl3Cl6", "space_group": "C2/m", "property": "spin–orbit splittings at the band edges", "method": {"name": "r²SCAN with spin–orbit coupling", "program": "dft", "known_error": "In our tests on 11 semiconductors with no atom heavier than tellurium, r²SCAN's split-off energies were typically 5% under the measured ones (in Carrier and Wei, arXiv:cond-mat/0403409), while its gaps are usually too narrow, and its spin splittings have had only one test against measurement (Sakano et al., arXiv:1205.3005)."}, "notes": ["The bands, and so the gap, were made self-consistent with spin–orbit coupling, with no atom moved.", "The crystal has an inversion, which with time reversal keeps every level twofold, so no band's spins are split.", "Coordinates of k are in the reciprocal axes of the conventional cell.", "The remaining notes are on the crystal's structure and ground state.", "Without spin–orbit coupling, the gap in r²SCAN+rVV10 of a halide of Tl or Pb is typically about 10% too narrow.", "With spin–orbit coupling a gap in r²SCAN+rVV10 is usually too narrow, so it needn't be nearer the real one than the gap without."], "structure": {"cell": {"a": 20.076, "b": 4.673, "c": 9.251, "beta": 101.2}, "sites": [["Cs", "4i", 0.3326, 0, 0.684], ["Rb", "2a", 0, 0, 0], ["Tl", "2c", 0, 0, 0.5], ["Tl", "4i", 0.334, 0, 0.1791], ["Cl", "4i", 0.1602, 0, 0.5783], ["Cl", "4i", 0.1641, 0, 0.0483], ["Cl", "4i", 0.4931, 0, 0.2486]], "relaxed_in": "r²SCAN+rVV10", "starting_structure": "a calculated one from the Alexandria database"}, "values": {"r²SCAN_gap_without_the_coupling_eV": 3.87, "r²SCAN_gap_with_the_coupling_eV": 3.66, "valence_top_at": "zone-boundary point k = (0.5, 0.5, −0.5)", "conduction_bottom_at": "zone-boundary point k = (1, 0, −0.5)", "valence_spin_splitting_meV": 0, "valence_spin_splitting_coefficient_α_eV_Å": 0, "conduction_spin_splitting_meV": 0, "conduction_spin_splitting_coefficient_α_eV_Å": 0}, "ground_state": {"method": "r²SCAN+rVV10", "program": "dft", "energy_above_hull_meV_per_atom": 42, "magnetic_order": "none"}, "notes_on_the_results": {"notes": ["Without the coupling, the valence edge at the zone-boundary point k = (0.5, 0.5, −0.5) has three levels within 207 meV. With it, the second pair of levels there lies 23 meV lower than the first, and the third 209 meV lower. The closest fit to one threefold level has a split-off energy of 11 meV. That doesn't count as a value, since unrelated levels can fit so small an energy by chance.", "Without the coupling, the conduction edge isn't a threefold level that lies clear of the other bands, so it gets no split-off energy."]}, "run_times": {"this_property": ["r²SCAN single point, 2 runs (12 atoms): 13 s (25 k-points) and 32 s (96 k-points) on 4 vCPUs (Intel Xeon).", "r²SCAN single point with band energies (12 atoms, 25 k-points, bands at 63 k-points): 7 s on 16 vCPUs (AMD EPYC).", "r²SCAN single point with band energies (12 atoms, 25 k-points, bands at 31 k-points): 25 s on 4 vCPUs (Intel Xeon).", "r²SCAN+SOC single point with band energies (12 atoms, 25 k-points, with a search for the band edges over many further k-points): 17 s on 16 vCPUs (Intel Xeon).", "Together these used 11 vCPU-minutes."]}}